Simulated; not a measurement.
{"formula": "Li2Ti2RhIrGa2", "space_group": "P-4m2", "property": "Mössbauer parameters", "of": {"nucleus": "193Ir"}, "method": {"name": "r²SCAN", "program": "dft", "known_error": "These runs use the DFT code's usual PAW data, as the ground state did."}, "notes": ["The hyperfine field rests on the calculated magnetic order, leaves out its orbital and dipolar parts, which can be as large, and isn't given as a value. It has hardly been tested at this nucleus, and may be several times off.", "Spin–orbit coupling is left out, which can move the gradients at and beside Ir. In our tests it moved some heavy elements' by next to nothing, and Bi's in Bi₂Se₃ by over half.", "The gradients are those of the magnetic state, whose order, uneven filling of the orbitals or slight distortion can give a site a gradient or an asymmetry that the structure's symmetry forbids.", "The remaining notes are on the crystal's structure and ground state.", "r²SCAN can give a metal moments that are too large, or that the real one lacks, and can choose the wrong order."], "structure": {"cell": {"a": 4.287, "c": 6.07}, "sites": [["Li", "1a", 0, 0, 0], ["Li", "1c", 0.5, 0.5, 0.5], ["Ti", "2g", 0, 0.5, 0.2509], ["Rh", "1b", 0.5, 0.5, 0], ["Ir", "1d", 0, 0, 0.5], ["Ga", "2g", 0, 0.5, 0.7507]], "relaxed_in": "r²SCAN", "starting_structure": "a calculated one from the Open Quantum Materials Database"}, "values": {"sites": {"Ir": {"isomer_shift_mm_per_s": 1.3, "quadrupole_splitting_mm_per_s": -0.03, "Vzz_1e21_V_per_m2": -0.21, "asymmetry": 0, "Vzz_axis": "along c", "contact_hyperfine_field_T": null}}}, "ground_state": {"method": "r²SCAN", "program": "dft", "energy_above_hull_meV_per_atom": 0, "magnetic_order": "ferromagnetic"}, "notes_on_the_results": {"notes": ["The parameters are for atoms at rest. Velocities are for the γ ray of 73 keV. The splitting has the sign of eQVzz, for the ground level's tabulated quadrupole moment Q of +751 mb (Stone, IAEA, INDC(NDS)-0833, 2021).", "At Ir the calculation gives a contact hyperfine field of −19.2 T, counted as positive along the crystal's net spin moment.", "By Löwdin's projections in the DFT code, Ir's d orbitals hold 8.05 electrons, and dxy + dx²−y² − (dxz + dyz)/2 − dz² is −0.02, with z along the axis of Vzz. These counts move charge from anions to cations, so they compare only between sites with like neighbours, and to about 0.03 electron. A positive imbalance makes Vzz more positive, but uneven p orbitals, which aren't counted, often outweigh it.", "The isomer shift is against Ir metal, from the density at the nucleus by a straight line that is fitted to the measured shifts of 7 sites. So few sites make the known error itself unsure, and five of them are complex ions, which we calculated in salts of our own choice."]}, "run_times": {"this_property": ["r²SCAN single point with electric field gradients (8 atoms, 3,528 k-points, spin-polarised): 7.0 min on 4 vCPUs (Intel Xeon).", "r²SCAN single point with electric field gradients on a coarser k-mesh as a check (8 atoms, 1,694 k-points, spin-polarised): 3.3 min on 4 vCPUs (Intel Xeon).", "r²SCAN single point (8 atoms, 768 k-points, spin-polarised): 89 s on 4 vCPUs (Intel Xeon).", "Together these used 47 vCPU-minutes."]}}